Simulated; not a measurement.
{"formula": "CaMnTeO6", "space_group": "P-31c", "property": "band gap", "method": {"name": "HSE06, without phonons or spin–orbit coupling, but for the values that name the coupling", "program": "dft", "known_error": "In our tests on 44 magnetic insulators of 3d metals, HSE06 missed the measured gap, mostly an edge of absorption, by 0.7 eV on average, and was usually too wide."}, "notes": ["Whether the gap is direct is judged in the zone of the magnetic cell, which is twice as large as the crystal's primitive cell and folds its bands.", "Excitations within a partly filled d shell can absorb light far below this gap.", "That is with the moments along c, and is only an estimate, since a magnet's band edges may be other states in the two methods.", "The remaining notes are on the crystal's structure and ground state.", "r²SCAN+U can choose the wrong magnetic order, or give one to a crystal that really has none."], "structure": {"cell": {"a": 5.051, "c": 10.109}, "sites": [["Ca", "2b", 0, 0, 0], ["Mn", "2c", "1/3", "2/3", 0.25], ["Te", "2d", "2/3", "1/3", 0.25], ["O", "12i", 0.0032, 0.3733, 0.145]], "relaxed_in": "r²SCAN+U (U = 1.7 eV on Mn)", "starting_structure": "a calculated one from the Alexandria database"}, "values": {"band_gap_eV": 4.32, "gap_type": "direct", "least_direct_gap_eV": 4.32, "band_gap_with_spin_orbit_eV": 4.32, "sizes_of_the_largest_moments_within_atomic_spheres_μB": {"Mn": 2.63}}, "ground_state": {"method": "r²SCAN+U", "program": "dft", "energy_above_hull_meV_per_atom": 0, "band_gap_eV": 3.02, "band_gap_with_spin_orbit_eV": 3.01, "magnetic_order": "antiferromagnetic"}, "notes_on_the_results": {"notes": ["Spin–orbit coupling doesn't change the gap in r²SCAN+U on this structure, and so is taken not to change HSE06's."]}, "run_times": {"this_property": ["HSE06 single point with band energies (36 atoms, 18 k-points, bands at 6 k-points, spin-polarised): 91 s on 16 vCPUs (AMD EPYC)."]}}